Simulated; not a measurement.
{"formula": "C10H8CdN6S2", "space_group": "Cmce", "property": "phonon spectrum", "method": {"name": "harmonic phonons by finite displacements in r²SCAN+rVV10", "program": "The DFT code for the forces and phonopy 4.13 for the interpolation, with our own scripts for the force constants and sums", "known_error": "In our tests of r²SCAN on insulators without moments, the highest optical frequency at Γ, without any longitudinal shift, was typically 1.3% from the measured one (91 crystals) and the entropy at 298 K 1.2% (62), with nine in ten within about 6 and 4%, but one soft polar mode was 30% too low."}, "notes": ["The force constants are from frozen waves at 6 distinct wavevectors, on a superlattice that is at least 17 Å across.", "The LO–TO splitting is from Born charges and ε∞ found by perturbation theory with r²SCAN.", "The sums over the modes are given whether or not the crystal survives to each temperature, and leave out anharmonicity and thermal expansion.", "An instability between the calculated wavevectors could be missed, as could a weak one to a uniform strain.", "The Debye temperature is that of a Debye spectrum with the same mean frequency, and can lie far from the usual one, which rests on the sound waves.", "The dispersion's lines are in the reciprocal axes of the conventional cell, and run from Γ up to the wave that doubles the primitive cell. A point with * is interpolated, which is least sure for the lowest branches, and can make a real mode imaginary. At ζ = 0 the longitudinal modes have their shift for that direction. Only the lowest and the highest modes are listed, and … stands for the rest.", "Wavevectors q are in the reciprocal axes of the conventional cell. After ≡ comes the shortest equivalent one.", "The remaining notes are on the crystal's structure and ground state.", "The gap in r²SCAN+rVV10 is typically 20 to 30% too narrow, by our tests."], "caution": "Some of these results are doubtful; see the notes after them.", "values": {"has_imaginary_modes": null, "highest_frequency_cm-1": 3211, "optical_frequencies_at_gamma_cm-1": [36, 40, 46, 65, 70, 72, 72, 73, 78, 80, 84, 86, 93, 94, 95, 95, 103, 109, 109, 110, 110, 115, 117, 118, 121, 122, 128, 132, 133, 135, 140, 144, 146, 154, 156, 159, 174, 177, 178, 182, 182, 187, 197, 247, 247, 276, 281, 333, 342, 358, 358, 402, 403, 431, 432, 491, 492, 493, 493, 507, 509, 510, 513, 656, 660, 663, 666, 691, 692, 697, 699, 720, 722, 737, 741, 822, 826, 829, 834, 848, 850, 850, 851, 966, 967, 967, 970, 1027, 1027, 1027, 1034, 1038, 1038, 1040, 1040, 1047, 1050, 1052, 1053, 1081, 1081, 1091, 1092, 1093, 1095, 1097, 1097, 1157, 1160, 1167, 1171, 1214, 1217, 1223, 1232, 1280, 1281, 1282, 1287, 1376, 1376, 1382, 1382, 1427, 1428, 1431, 1432, 1488, 1489, 1493, 1494, 1593, 1594, 1600, 1601, 1618, 1619, 1622, 1623, 2056, 2063, 2063, 2074, 3152, 3153, 3154, 3155, 3163, 3163, 3165, 3166, 3180, 3180, 3180, 3180, 3211, 3211, 3211, 3211], "frequencies_at_zone_boundary_cm-1": {"q = (1, 0, 0) ≡ (0, 1, 0)": [18, 30, 31, 37, 48, 54, 59, 61, 65, 68, 74, 74, 86, 88, 88, 90, 96, 100, 101, 102, 106, 109, 110, 112, 112, 120, 122, 122, 122, 126, 134, 135, 136, 138, 147, 148, 151, 158, 161, 170, 177, 179, 180, 181, 182, 196, 244, 252, 276, 286, 337, 339, 353, 365, 401, 406, 430, 432, 491, 492, 492, 494, 507, 510, 512, 513, 656, 660, 663, 666, 695, 695, 696, 697, 719, 723, 739, 741, 821, 826, 829, 833, 848, 849, 849, 852, 966, 967, 967, 968, 1026, 1027, 1027, 1034, 1038, 1040, 1040, 1040, 1046, 1050, 1053, 1054, 1080, 1081, 1091, 1092, 1095, 1096, 1097, 1097, 1156, 1157, 1170, 1172, 1214, 1217, 1222, 1225, 1279, 1282, 1283, 1285, 1376, 1376, 1382, 1385, 1427, 1427, 1434, 1439, 1488, 1489, 1492, 1494, 1594, 1594, 1599, 1601, 1618, 1619, 1622, 1624, 2058, 2064, 2066, 2070, 3152, 3153, 3154, 3155, 3163, 3163, 3165, 3166, 3180, 3180, 3180, 3180, 3211, 3211, 3211, 3211], "q = (0, 0, 1/2)": [27, 27, 41, 41, 51, 51, 60, 60, 72, 72, 76, 76, 93, 93, 93, 93, 96, 96, 98, 98, 100, 100, 108, 108, 113, 113, 120, 120, 129, 129, 132, 132, 138, 138, 142, 142, 153, 153, 170, 170, 176, 176, 181, 181, 193, 193, 248, 248, 280, 280, 338, 338, 358, 358, 403, 403, 432, 432, 492, 492, 493, 493, 510, 510, 510, 510, 658, 658, 665, 665, 692, 692, 698, 698, 721, 721, 741, 741, 824, 824, 831, 831, 849, 849, 851, 851, 967, 967, 969, 969, 1026, 1026, 1031, 1031, 1039, 1039, 1039, 1039, 1048, 1048, 1054, 1054, 1081, 1081, 1091, 1091, 1094, 1094, 1098, 1098, 1158, 1158, 1169, 1169, 1216, 1216, 1228, 1228, 1281, 1281, 1285, 1285, 1376, 1376, 1382, 1382, 1427, 1427, 1431, 1431, 1488, 1488, 1494, 1494, 1593, 1593, 1600, 1600, 1619, 1619, 1624, 1624, 2063, 2063, 2084, 2084, 3152, 3152, 3154, 3154, 3163, 3163, 3165, 3165, 3180, 3180, 3180, 3180, 3211, 3211, 3211, 3211], "q = (1/2, 1/2, 0)": [32, 32, 40, 40, 45, 45, 60, 60, 70, 70, 75, 75, 88, 88, 92, 92, 92, 92, 94, 94, 108, 108, 113, 113, 120, 120, 124, 124, 126, 126, 135, 135, 141, 141, 143, 143, 152, 152, 171, 171, 179, 179, 181, 181, 185, 185, 247, 247, 280, 280, 344, 344, 352, 352, 416, 416, 419, 419, 492, 492, 493, 493, 508, 508, 512, 512, 660, 660, 664, 664, 694, 694, 696, 696, 730, 730, 733, 733, 825, 825, 830, 830, 849, 849, 851, 851, 967, 967, 968, 968, 1027, 1027, 1030, 1030, 1038, 1038, 1040, 1040, 1050, 1050, 1051, 1051, 1088, 1088, 1088, 1088, 1094, 1094, 1095, 1095, 1162, 1162, 1164, 1164, 1219, 1219, 1224, 1224, 1281, 1281, 1284, 1284, 1378, 1378, 1380, 1380, 1430, 1430, 1432, 1432, 1490, 1490, 1492, 1492, 1597, 1597, 1597, 1597, 1621, 1621, 1622, 1622, 2059, 2059, 2070, 2070, 3153, 3153, 3154, 3154, 3164, 3164, 3165, 3165, 3180, 3180, 3180, 3180, 3211, 3211, 3211, 3211], "q = (1/2, 1/2, 1/2)": [33, 33, 42, 42, 60, 60, 64, 64, 66, 66, 76, 76, 88, 88, 92, 92, 94, 94, 97, 97, 102, 102, 108, 108, 119, 119, 122, 122, 132, 132, 134, 134, 141, 141, 144, 144, 148, 148, 162, 162, 178, 178, 182, 182, 188, 188, 248, 248, 279, 279, 348, 348, 349, 349, 417, 417, 417, 417, 492, 492, 493, 493, 510, 510, 510, 510, 662, 662, 662, 662, 695, 695, 695, 695, 730, 730, 732, 732, 828, 828, 828, 828, 848, 848, 851, 851, 967, 967, 967, 967, 1028, 1028, 1028, 1028, 1039, 1039, 1039, 1039, 1051, 1051, 1051, 1051, 1088, 1088, 1088, 1088, 1094, 1094, 1095, 1095, 1162, 1162, 1163, 1163, 1221, 1221, 1223, 1223, 1282, 1282, 1283, 1283, 1379, 1379, 1380, 1380, 1430, 1430, 1430, 1430, 1491, 1491, 1491, 1491, 1596, 1596, 1597, 1597, 1621, 1621, 1622, 1622, 2069, 2069, 2070, 2070, 3153, 3153, 3153, 3153, 3164, 3164, 3165, 3165, 3180, 3180, 3180, 3180, 3211, 3211, 3211, 3211], "q = (1, 0, 1/2) ≡ (0, 1, 1/2)": [36, 36, 44, 44, 55, 55, 61, 61, 71, 71, 74, 74, 90, 90, 90, 90, 94, 94, 98, 98, 106, 106, 108, 108, 116, 116, 119, 119, 132, 132, 136, 136, 136, 136, 144, 144, 148, 148, 168, 168, 174, 174, 182, 182, 191, 191, 250, 250, 279, 279, 338, 338, 359, 359, 403, 403, 431, 431, 491, 491, 493, 493, 510, 510, 511, 511, 658, 658, 665, 665, 695, 695, 695, 695, 722, 722, 741, 741, 824, 824, 831, 831, 848, 848, 851, 851, 966, 966, 968, 968, 1026, 1026, 1031, 1031, 1039, 1039, 1040, 1040, 1047, 1047, 1054, 1054, 1080, 1080, 1092, 1092, 1095, 1095, 1098, 1098, 1156, 1156, 1169, 1169, 1215, 1215, 1225, 1225, 1280, 1280, 1285, 1285, 1376, 1376, 1384, 1384, 1427, 1427, 1435, 1435, 1489, 1489, 1493, 1493, 1594, 1594, 1599, 1599, 1618, 1618, 1623, 1623, 2064, 2064, 2075, 2075, 3153, 3153, 3154, 3154, 3163, 3163, 3166, 3166, 3180, 3180, 3180, 3180, 3211, 3211, 3211, 3211]}, "dispersion_cm-1": {"(ζ, 0, 0)": {"ζ = 0": [0, 0, 0, 36, 40, 46, 65, 70, 72, 72, 73, 78, 80, 84, 86, 93, 94, "…", 3180, 3211, 3211, 3211, 3211], "ζ = 1/2*": [27, 32, 38, 38, 44, 49, 61, 63, 64, 73, 74, 79, 86, 88, 88, 89, "…", 3180, 3180, 3180, 3211, 3211, 3211, 3211], "ζ = 1": [18, 30, 31, 37, 48, 54, 59, 61, 65, 69, 74, 74, 86, 88, 88, 90, "…", 3180, 3211, 3211, 3211, 3211]}, "(0, ζ, 0)": {"ζ = 0": [0, 0, 0, 36, 40, 46, 65, 70, 72, 72, 73, 80, 80, 86, 86, 93, 94, 95, "…", 3180, 3211, 3211, 3211, 3211], "ζ = 1/2*": [13, 21, 32, 39, 45, 49, 62, 65, 66, 66, 70, 78, 82, 82, 91, "…", 3180, 3180, 3211, 3211, 3211, 3211], "ζ = 1": [18, 30, 31, 37, 48, 54, 59, 61, 65, 69, 74, 74, 86, 88, 88, 90, "…", 3180, 3211, 3211, 3211, 3211]}, "(0, 0, ζ)": {"ζ = 0": [0, 0, 0, 36, 40, 46, 65, 70, 72, 72, 73, 78, 80, 84, 86, 93, 94, "…", 3180, 3211, 3211, 3211, 3211], "ζ = 1/4*": [13, 22, 36, 40, 40, 48, 63, 71, 72, 72, 73, 78, 80, 82, 90, "…", 3180, 3180, 3211, 3211, 3211, 3211], "ζ = 1/2": [27, 27, 41, 41, 51, 51, 60, 60, 72, 72, 76, 76, 93, 93, 93, 93, 96, 96, 98, 98, 100, 100, 108, 108, 113, 113, 120, 120, 129, 129, 132, 132, "…", 3165, 3165, 3180, 3180, 3180, 3180, 3211, 3211, 3211, 3211]}}, "density_of_states": {"bin_width_cm-1": 200, "percent_of_modes": [28, 5, 7, 7, 7, 15, 7, 7, 3, 0, 2, 0, 0, 0, 0, 7, 2]}, "mean_frequency_cm-1": 971, "mean_frequency_by_element_cm-1": {"Cd": 113, "C": 834, "N": 653, "H": 1676, "S": 211}, "debye_temperature_of_the_mean_frequency_K": 1862, "widest_gap_cm-1": 1061, "branch_groups": [{"branches": 46, "range_cm-1": [0, 200], "kinetic_energy_percent": {"C": 35, "N": 27, "S": 21, "Cd": 12}}, {"branches": 2, "range_cm-1": [244, 252], "kinetic_energy_percent": {"N": 55, "C": 30, "S": 14}}, {"branches": 2, "range_cm-1": [276, 286], "kinetic_energy_percent": {"N": 41, "C": 24, "Cd": 22, "S": 13}}, {"branches": 4, "range_cm-1": [333, 365], "kinetic_energy_percent": {"C": 55, "H": 31, "N": 14}}, {"branches": 4, "range_cm-1": [401, 432], "kinetic_energy_percent": {"N": 57, "C": 29, "H": 14}}, {"branches": 4, "range_cm-1": [491, 494], "kinetic_energy_percent": {"C": 76, "N": 20}}, {"branches": 4, "range_cm-1": [507, 514], "kinetic_energy_percent": {"C": 66, "N": 30}}, {"branches": 4, "range_cm-1": [656, 666], "kinetic_energy_percent": {"N": 50, "C": 44}}, {"branches": 4, "range_cm-1": [691, 700], "kinetic_energy_percent": {"C": 71, "N": 23}}, {"branches": 4, "range_cm-1": [719, 741], "kinetic_energy_percent": {"H": 44, "C": 34, "N": 23}}, {"branches": 4, "range_cm-1": [821, 834], "kinetic_energy_percent": {"H": 63, "C": 22, "N": 14}}, {"branches": 4, "range_cm-1": [847, 852], "kinetic_energy_percent": {"N": 40, "S": 40, "C": 19}}, {"branches": 4, "range_cm-1": [966, 970], "kinetic_energy_percent": {"H": 69, "C": 29}}, {"branches": 12, "range_cm-1": [1026, 1054], "kinetic_energy_percent": {"H": 47, "C": 30, "N": 23}}, {"branches": 8, "range_cm-1": [1080, 1098], "kinetic_energy_percent": {"C": 46, "H": 42, "N": 11}}, {"branches": 4, "range_cm-1": [1156, 1172], "kinetic_energy_percent": {"C": 53, "H": 43}}, {"branches": 4, "range_cm-1": [1214, 1232], "kinetic_energy_percent": {"H": 68, "C": 25}}, {"branches": 4, "range_cm-1": [1279, 1287], "kinetic_energy_percent": {"C": 57, "N": 35}}, {"branches": 4, "range_cm-1": [1376, 1385], "kinetic_energy_percent": {"H": 86}}, {"branches": 4, "range_cm-1": [1427, 1441], "kinetic_energy_percent": {"N": 46, "H": 36, "C": 18}}, {"branches": 4, "range_cm-1": [1488, 1494], "kinetic_energy_percent": {"H": 47, "C": 43}}, {"branches": 4, "range_cm-1": [1593, 1602], "kinetic_energy_percent": {"C": 66, "N": 19, "H": 15}}, {"branches": 4, "range_cm-1": [1618, 1625], "kinetic_energy_percent": {"C": 76, "N": 13, "H": 11}}, {"branches": 4, "range_cm-1": [2056, 2091], "kinetic_energy_percent": {"C": 62, "N": 38}}, {"branches": 4, "range_cm-1": [3152, 3155], "kinetic_energy_percent": {"H": 91}}, {"branches": 4, "range_cm-1": [3163, 3166], "kinetic_energy_percent": {"H": 92}}, {"branches": 4, "range_cm-1": [3180, 3180], "kinetic_energy_percent": {"H": 92}}, {"branches": 4, "range_cm-1": [3211, 3211], "kinetic_energy_percent": {"H": 91}}], "zero_point_energy_meV_per_atom": 180.5, "vibrational_free_energy_meV_per_atom": {"50 K": 180, "100 K": 178, "200 K": 170, "298 K": 157, "600 K": 96, "1000 K": -25}, "vibrational_entropy_J_per_K_mol_atoms": {"50 K": 2.1, "100 K": 5.4, "200 K": 10.5, "298 K": 14.5, "600 K": 24.2, "1000 K": 33.7}, "isochoric_heat_capacity_J_per_K_mol_atoms": {"50 K": 3.4, "100 K": 6.1, "200 K": 8.8, "298 K": 11.2, "600 K": 16.8, "1000 K": 20.3}, "isochoric_specific_heat_at_298_K_J_per_g_K": 0.778, "mean_on_site_force_constant_N_per_m": {"Cd": 123, "C": 811, "N": 607, "H": 231, "S": 232}, "rms_displacement_along_one_axis_at_298_K_Å": null, "rms_displacement_along_one_axis_at_0_K_Å": null, "rms_displacement_by_axis_at_298_K_Å": null}, "structure": {"cell": {"a": 9.979, "b": 14.988, "c": 8.576}, "sites": [["Cd", "4a", 0, 0, 0], ["C", "8e", 0.25, 0.0363, 0.25], ["C", "8e", 0.25, 0.2147, 0.25], ["C", "8f", 0, 0.1217, 0.6983], ["C", "16g", 0.1719, 0.1665, 0.1468], ["N", "8f", 0, 0.1167, 0.8363], ["N", "16g", 0.1687, 0.0772, 0.1501], ["H", "8e", 0.25, 0.2868, 0.25], ["H", "8e", 0.25, 0.4639, 0.25], ["H", "16g", 0.1102, 0.1991, 0.0596], ["S", "8f", 0, 0.1307, 0.5114]], "relaxed_in": "r²SCAN+rVV10", "starting_structure": "a measured one from the Crystallography Open Database"}, "ground_state": {"method": "r²SCAN+rVV10", "program": "dft", "energy_above_hull_meV_per_atom": 245, "magnetic_order": "none"}, "notes_on_the_results": {"notes": ["The mode of 18 cm⁻¹ at the zone-boundary point q = (1, 0, 0) ≡ (0, 1, 0) is within the calculation's noise of zero, and so might be imaginary.", "The optical frequencies at Γ are without the shift of the longitudinal modes, which takes none above the highest.", "The zone's boundary is listed only where a wave doubles the cell. The softest mode there has 33% of its kinetic energy on Cd, 27% on C, 21% on N and 18% on S, and moves the atoms mostly along c.", "A mode at Γ or on the zone's boundary is too soft, beside the calculation's noise, to be sure of its frequency or that it's real, so the displacements are unsettled and may be far off, and the sums at 50 to 200 K are less sure than the rest.", "The remaining notes are on the crystal's structure and ground state.", "Its volume ends 6% smaller than in the measured structure from which it began. The calculation leaves out thermal and zero-point expansion."]}, "run_times": {"this_property": ["r²SCAN+rVV10 single point, 204 runs: from 15 s (54 atoms, 4×4×4 k-mesh) to 2.5 min (108 atoms, 32 k-points) on 16 vCPUs, summing to 3.8 h.", "r²SCAN DFPT permittivity and Born charges with their ground state (54 atoms, 36 k-points, further k-points of its own for the field's response): 42 s on 16 vCPUs (Intel Xeon).", "phonopy, phonon spectrum and thermal properties from given force constants (54 atoms): 16 s on 4 vCPUs (AMD EPYC).", "phonopy, phonon density of states from given force constants (54 atoms): 5 s on 4 vCPUs (AMD EPYC).", "phonopy, phonon dispersion from given force constants (54 atoms): 4 s on 4 vCPUs (AMD EPYC).", "Together these used 61 vCPU-hours."]}}